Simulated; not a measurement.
{"formula": "BaAgScS3", "space_group": "Pnma", "property": "electric field gradients and quadrupole couplings", "method": {"name": "r²SCAN", "program": "dft", "known_error": "In our tests on 74 crystals, 83 quadrupole couplings of various elements lay typically 10% from the measured ones, and within 25% four times in five, though small ones can be far off."}, "notes": ["The gradients are for atoms at rest. Vzz is the tensor's principal value of largest size. A coupling is the size of eQVzz/h, for the isotope's tabulated quadrupole moment Q (Stone, IAEA, INDC(NDS)-0833, 2021). A site's number counts its element's sites in the structure's order.", "The remaining notes are on the crystal's structure and ground state.", "r²SCAN puts Cu's and Ag's filled d levels too high, so such a compound's gap is typically 0.6 to 1.1 eV too narrow, and can close."], "structure": {"cell": {"a": 13.721, "b": 4.006, "c": 10.132}, "sites": [["Ag", "4c", 0.0047, 0.25, 0.0959], ["Ba", "4c", 0.2651, 0.25, 0.5464], ["Sc", "4c", 0.4837, 0.25, 0.838], ["S", "4c", 0.1073, 0.25, 0.8612], ["S", "4c", 0.136, 0.25, 0.2666], ["S", "4c", 0.4097, 0.25, 0.0684]], "relaxed_in": "r²SCAN", "starting_structure": "a calculated one from the Open Quantum Materials Database"}, "values": {"sites": {"Ag": {"Vzz_1e21_V_per_m2": 3.33, "asymmetry": 0.08}, "Ba": {"Vzz_1e21_V_per_m2": -3.31, "asymmetry": 0.14, "isotope": "137Ba", "quadrupole_coupling_size_MHz": 18.9, "highest_NQR_line_MHz": 9.47}, "Sc": {"Vzz_1e21_V_per_m2": -2.13, "asymmetry": 0.67, "Vzz_axis": "towards a neighbouring S", "isotope": "45Sc", "quadrupole_coupling_size_MHz": 11.3, "highest_NQR_line_MHz": 2.31}, "S1": {"Vzz_1e21_V_per_m2": 5.67, "asymmetry": 0.4, "isotope": "33S", "quadrupole_coupling_size_MHz": 9.51, "highest_NQR_line_MHz": 4.88}, "S2": {"Vzz_1e21_V_per_m2": 3.94, "asymmetry": 0.68, "isotope": "33S", "quadrupole_coupling_size_MHz": 6.62, "highest_NQR_line_MHz": 3.56}, "S3": {"Vzz_1e21_V_per_m2": -2.02, "asymmetry": 0.68, "isotope": "33S", "quadrupole_coupling_size_MHz": 3.39, "highest_NQR_line_MHz": 1.82}}}, "ground_state": {"method": "r²SCAN", "program": "dft", "energy_above_hull_meV_per_atom": 22, "magnetic_order": "none"}, "run_times": {"this_property": ["r²SCAN single point with electric field gradients (24 atoms, 72 k-points): 12 s on 16 vCPUs (AMD EPYC)."]}}